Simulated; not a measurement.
{"formula": "C9H4Ag2N2O3", "space_group": "C2/c", "property": "band gap", "method": {"name": "HSE06, without phonons or spin–orbit coupling, but for the values that name the coupling", "program": "dft", "known_error": "In our tests on 80 compounds of Cu or Ag, HSE06 missed the measured gap by 0.35 eV on average, and was usually too narrow."}, "notes": ["Coordinates of k are in the reciprocal axes of the conventional cell."], "caution": "The crystal's structure or ground state is in some doubt; see the notes after the results.", "structure": {"cell": {"a": 13.42, "b": 22.439, "c": 7.23, "beta": 112.33}, "sites": [["Ag", "4a", 0, 0, 0], ["Ag", "4e", 0, 0.1034, 0.25], ["Ag", "8f", 0.1731, 0.0378, 0.8471], ["C", "8f", 0.0251, 0.3793, 0.5117], ["C", "8f", 0.0368, 0.318, 0.5484], ["C", "8f", 0.0718, 0.4083, 0.0051], ["C", "8f", 0.109, 0.4137, 0.4988], ["C", "8f", 0.1352, 0.2916, 0.5782], ["C", "8f", 0.1392, 0.047, 0.5171], ["C", "8f", 0.2079, 0.079, 0.4893], ["C", "8f", 0.2072, 0.3864, 0.5262], ["C", "8f", 0.2199, 0.325, 0.5687], ["O", "8f", 0.0448, 0.1878, 0.077], ["O", "8f", 0.1148, 0.1054, 0.0288], ["O", "8f", 0.1244, 0.1854, 0.865], ["N", "8f", 0.0947, 0.1608, 0.9867], ["N", "8f", 0.1484, 0.4333, 0.0109], ["H", "8f", 0.0291, 0.2913, 0.9452], ["H", "8f", 0.099, 0.4611, 0.4702], ["H", "8f", 0.1448, 0.2445, 0.6128], ["H", "8f", 0.2025, 0.1953, 0.4028]], "relaxed_in": "r²SCAN+rVV10", "starting_structure": "a measured one from the Crystallography Open Database"}, "values": {"band_gap_eV": 2.51, "gap_type": "direct", "valence_top_at": "Γ", "conduction_bottom_at": "Γ", "least_direct_gap_eV": 2.51, "band_gap_with_spin_orbit_eV": 2.49}, "ground_state": {"method": "r²SCAN+rVV10", "program": "dft", "energy_above_hull_meV_per_atom": 589, "band_gap_eV": 1.75, "magnetic_order": "none"}, "notes_on_the_results": {"notes": ["The conduction bands are as low at the zone-boundary point k = (0, 1, 0), to within 0.01 eV.", "The gap with spin–orbit coupling is HSE06's, less the 0.02 eV that the coupling takes from the gap in r²SCAN on this structure.", "The remaining notes are on the crystal's structure and ground state.", "The crystal's relaxation moved far from the starting structure."]}, "run_times": {"this_property": ["HSE06 single point with band energies (80 atoms, 6 k-points, bands at 4 k-points): 46 s on 32 vCPUs (Intel Xeon).", "r²SCAN single point, 2 runs (80 atoms): 8 s (12 k-points) and 51 s (45 k-points) on 16 vCPUs.", "r²SCAN single point with band energies, 2 runs (80 atoms, 12 k-points): 20 s (bands at 20 k-points) and 32 s (bands at 51 k-points) on 16 vCPUs (AMD EPYC).", "r²SCAN+SOC single point with band energies (80 atoms, 12 k-points, with a search for the band edges over many further k-points): 36 s on 16 vCPUs (AMD EPYC).", "Together these used 64 vCPU-minutes.", "Of these, the runs added for a study of the band edges with spin–orbit coupling (methods run: r²SCAN, r²SCAN+SOC) used 39 vCPU-minutes.", "A calculation may also rest on runs that weren't added for it."]}}